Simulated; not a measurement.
{"step": "CH2CC* → CHCC* + H*", "face": "CoAl(110)", "about": "Part of a network of reactions for the thermal atomic layer deposition of CoAl on itself. The slab was cut from the crystal at rev-vdW-DF2's lattice (a = 2.839 Å), and is 6.2 Å thick, with its lowest 50% of atoms held and Al and Co outermost. It's the face that NiAl and RhAl have lowest in rev-vdW-DF2, and its surface energy is 5% above that of CoAl's own lowest, (210), at the middle of the film's range of chemical potentials. In rev-vdW-DF2's tests of this slab with Cl, CO and an adatom, a finer k-mesh than the energies' moved an energy of adsorption by up to 0.02 eV (0.8%), a wider cell (where the site was the same) by 0.006 eV (0.3%), and more held layers by 0.04 eV (1.9%), where the percentages are of those energies' mean size. The clean slab has no moment in rev-vdW-DF2, but r²SCAN+rVV10 has a magnetic state that is 41 meV an atom lower, which isn't used.", "method": "Plane-wave PAW DFT in our DFT code. rev-vdW-DF2 made the structures and vibrations, from starts that learned potentials proposed, and r²SCAN+rVV10, optB88-vdW and RPBE are single points on those structures. optB88-vdW is close kin to rev-vdW-DF2, so their agreement shows little, and RPBE has no dispersion, so it binds large fragments too weakly. A star marks what is adsorbed. Each fragment is alone in its cell on a clean face, where a film that grows is crowded and rough. Energies are electronic, with no zero-point energy unless they say so. The slab is Al32Co32, with its lowest 32 atoms held, in a cell of 0.91 nm² by 22.5 Å, with a dipole correction. Its k-mesh is 2×2 shifted for structures and 3×3 shifted for energies, which are extrapolated from a Gaussian smearing of 0.2 eV. Each energy had a search for lower electronic states. rev-vdW-DF2's also tested for a magnet, and the other methods have spin only where it found one. Wavenumbers are with the slab held still, so by the reduced mass the stretch of a bond to one of its atoms is too low, by up to about half where that atom is much the lighter. Reactants and products are each at their lowest found, and apart, from runs that aren't among those timed here. Atoms count as bonded within 1.22 times the sum of their covalent radii plus 0.1 Å, and hollows of different stacking aren't told apart.", "search": "The learned potential PET-MAD began 18 scans and 40 guesses with the bonds half made, and refined the lowest, which it also tried at 24 other places. Another learned potential climbed from 32 copies of the lowest tops. DFT tried 3 of the lowest paths, and a lower one may exist. Moves between sites and conformers are taken to be faster than the step. One calculator jumped between all these structures, which is the likely cause of any warning on its trajectory's energy.", "known_errors": ["Against 15 barriers of small molecules on Ru, Rh, Ir and NiAl, derived from measurements (three are those of functionals that match molecular beams, one of them RPBE), the mean absolute error was 0.41 eV (46% of the mean size) in rev-vdW-DF2, 0.50 (55%) in r²SCAN+rVV10, 0.35 (39%) in optB88-vdW and 0.16 (18%) in RPBE. On average rev-vdW-DF2 put the 7 from the gas 0.56 eV (77%) too low, the 5 splittings on the surface 0.29 eV (31%) too low and the 3 recombinations 0.28 eV (22%) too high. In rev-vdW-DF2, 29 differences between them of over 0.2 eV (0.87 on average) were 58% off, and 86% had the right sign. So rev-vdW-DF2 missed our pass mark (0.2 eV and 25%, with differences under 50% off and 85% right in sign). RPBE met it. Trends between faces are barely tested. No measured case had a halogen, a precursor or a large ligand, or was on Mo or a silicide.", "A random 162 steps were searched again on PET-MAD alone, about three times as hard and from another seed. In rev-vdW-DF2 its top was over 0.1 eV lower (about 14% of a typical barrier) in 24, and that much higher in 11. Only 10 of the lower ones were converged saddles that lead to the products, and those were at most 0.5 eV lower.", "As a test of the program alone, VASP made r²SCAN+rVV10 single points on the same structures for 1099 steps of smaller fragments without spin. Its barriers differed from our DFT code's by a mean 0.004 eV (0.6% of their mean size), and by at most 0.03."], "outcome": "The top is a saddle that was converged on DFT's forces, with a negative curvature along its mode. DFT relaxations from its two sides gave the structures before and after it. Those could stop at 0.05 eV/Å, so either may be a shelf and no true minimum.", "top_above_the_reactants_eV": {"rev-vdW-DF2": 0.83, "r²SCAN+rVV10": 0.77, "optB88-vdW": 0.95, "RPBE": 1.12, "range": "0.35 eV, 38% of their mean size (0.18 eV without RPBE)"}, "reaction_energy_eV": {"rev-vdW-DF2": 0.03, "r²SCAN+rVV10": -0.09, "optB88-vdW": 0.1, "RPBE": 0.39, "range": "0.48 eV, 315% of their mean size (0.19 eV without RPBE)", "signs": "differ"}, "rates": {"about": "By transition-state theory, at kT/h over the highest in free energy of the top and the two sides, with no tunnelling, diffusion or count of equivalent paths. Where two fragments meet, a constant is per site, and is to be multiplied by both coverages. The adsorbate's atoms vibrate harmonically on a rigid slab, with imaginary modes and those under 50 cm⁻¹ raised to that, which understates the entropy of what is loosely bound.", "°C": [200, 300, 400], "forward": {"rev-vdW-DF2_zero_point_change_to_the_top_eV": -0.14, "rev-vdW-DF2_prefactor_over_the_top_at_300_°C_per_s": "9.2e+11", "log10_rate_constant_per_s": {"rev-vdW-DF2": [4.7, 6.0, 6.9], "r²SCAN+rVV10": [5.3, 6.5, 7.3], "optB88-vdW": [3.4, 4.9, 6.0], "RPBE": [1.5, 3.3, 4.6], "range": [3.8, 3.2, 2.7], "range_without_RPBE": [1.9, 1.6, 1.3]}}, "backward": {"rev-vdW-DF2_zero_point_change_to_the_top_eV": 0.0, "rev-vdW-DF2_prefactor_over_the_top_at_300_°C_per_s": "5.0e+12", "log10_rate_constant_per_s": {"rev-vdW-DF2": [4.1, 5.7, 6.7], "r²SCAN+rVV10": [3.5, 5.1, 6.3], "optB88-vdW": [3.6, 5.2, 6.3], "RPBE": [4.8, 6.2, 7.2], "range": [1.3, 1.1, 0.9], "range_without_RPBE": [0.6, 0.6, 0.4]}}}, "in_rev-vdW-DF2": {"apart": {"CH2CC*": "C to 2 Al and 2 Co; C to 1 Co", "CHCC*": "C to 1 Al and 2 Co (×2); C to 1 Al and 1 Co", "H*": "H to 2 Co"}, "along_the_path": {"before": {"eV_against_the_top_on_the_structures_mesh": -0.67, "parting_C3–H5_Å": 1.09, "bonded": "C to 2 Al and 1 Co (×2); C to 1 Co"}, "top": {"eV_against_the_top_on_the_structures_mesh": 0.0, "parting_C3–H5_Å": 1.62, "bonded": "C to 2 Al and 1 Co; C to 1 Al and 1 Co; C to 2 Co; H to 1 Co"}, "after": {"eV_against_the_top_on_the_structures_mesh": -0.62, "parting_C3–H5_Å": 2.92, "bonded": "C to 2 Al and 1 Co; C to 1 Al and 1 Co; C to 2 Co; H to 2 Co"}}, "at_the_top": {"bonds_to_the_slab_Å": {"C1–Co(s)": [1.84], "C1–Al(s)": [2.05, 2.22], "C2–Co(s)": [2.01], "C2–Al(s)": [2.16], "C3–Co(s)": [1.99, 2.04], "H5–Co(s)": [1.53]}, "own_bonds_Å": {"C1–C2": 1.34, "C2–C3": 1.42, "C3–H4": 1.1}, "bader_charge_e": -1.61, "bader_charges_e": {"C1": -0.78, "C2": -0.54, "C3": -0.28, "H4": 0.07, "H5": -0.08}, "work_function_eV": {"clean": 5.0, "with_it": 4.72}, "d_band_centre_of_the_bonded_atoms_when_clean_eV": -0.72, "largest_move_of_a_slab_atom_Å": 0.35, "wavenumbers_cm-1": "772i 260 272 334 367 409 508 521 528 852 941 1096 1536 1820 3010", "structure_Å": "C1 0.00 0.00 1.16; C2 -1.22 0.49 1.39; C3 -2.64 0.51 1.47; H4 -3.13 0.86 2.39; H5 -3.29 -0.97 1.44; Al(s) -1.15 -0.86 -0.29; Al(s) 0.51 1.76 -0.08; Co(s) 1.25 -0.60 -0.04; Co(s) -2.04 1.59 -0.09; Co(s) -3.56 -0.56 -0.01"}}, "run_times": ["a search for a fragment's poses with the learned potential PET-MAD (69 atoms): 229 s on 16 vCPUs (AMD EPYC).", "a search for a step's saddles with the learned potential PET-MAD (69 atoms): 877 s on 16 vCPUs (AMD EPYC).", "rev-vdW-DF2 search for a saddle and its ends in our DFT code, with the learned potential PET-MAD choosing the steps (69 atoms): 673 s on 16 vCPUs (AMD EPYC).", "rev-vdW-DF2 relaxation of a slab in our DFT code (64 atoms): 17 s on 16 vCPUs (AMD EPYC).", "rev-vdW-DF2 single point on a slab in our DFT code, with a search for lower electronic states, 3 runs (64 to 69 atoms): 11 to 370 s each on 16 vCPUs (AMD EPYC).", "r²SCAN+rVV10 single point on a slab in our DFT code, with a search for lower electronic states, 2 runs (64 to 69 atoms): 62 to 156 s each on 16 vCPUs (AMD EPYC).", "optB88-vdW single point on a slab in our DFT code, with a search for lower electronic states, 2 runs (64 to 69 atoms): 23 to 47 s each on 16 vCPUs (AMD EPYC).", "RPBE single point on a slab in our DFT code, with a search for lower electronic states, 2 runs (64 to 69 atoms): 15 to 34 s each on 16 vCPUs (AMD EPYC).", "searches for saddles and their ends with a learned potential, and not DFT (69 atoms): 16 s on one shared H100.", "rev-vdW-DF2 force constants of an adsorbate by finite differences in our DFT code (69 atoms): 423 s on 16 vCPUs (AMD EPYC)."]}